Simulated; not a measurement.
{"formula": "GdMnGe2O7", "space_group": "Cmme", "property": "magnetic ground state among collinear orders", "method": {"name": "r²SCAN+U (U = 1.7 eV on Mn)", "program": "dft", "known_error": "On oxides and halides with a U in our tests, it told rightly whether a magnet has a net moment or is an antiferromagnet in 158 of 184, missed measured ordered moments by 0.3 μB on average, and gave an order to 10 of 11 that really have none. Its competing phases and elements may have used one too. Put on one zero, their energies agreed within 0.13 meV per atom in nine of ten, but about one magnetic run in fifty ended in another state."}, "notes": ["The moments are spins alone, and a site's is that within a sphere whose radius is about 0.4 of its atom's shortest bond.", "In our tests on oxides, the gap in r²SCAN with a U missed measured ones by 0.5 eV on average, and was about as often too wide as too narrow."], "caution": "Some of these results are doubtful; see the notes after them.", "values": {"magnetic_order": "antiferromagnetic", "kind_of_order_is_decided_in_this_method": false, "net_moment_μB_per_formula_unit": 0.0, "site_moments_μB": {"Gd": [6.89, -6.89], "Mn": [3.33, -3.33]}, "list_of_orders": [{"order": "spins opposed in all of the Mn–Mn pairs at 3.93 Å, none at 4.75 Å, none at 6.77 Å, all of the Gd–Gd pairs at 3.93 Å and all of the Gd–Mn pairs at 3.38 Å", "energy_meV_per_magnetic_atom": -3.0}, {"order": "the ground state's order (spins opposed in all of the Mn–Mn pairs at 3.93 Å, none at 4.75 Å, all at 6.77 Å, all of the Gd–Gd pairs at 3.93 Å and half of the Gd–Mn pairs at 3.38 Å)", "energy_meV_per_magnetic_atom": -3.0}, {"order": "spins opposed in all of the Mn–Mn pairs at 3.93 Å, none at 4.75 Å, all at 6.77 Å, none of the Gd–Gd pairs at 3.93 Å and half of the Gd–Mn pairs at 3.38 Å", "energy_meV_per_magnetic_atom": -2.9}, {"order": "Gd opposed to Mn (spins opposed in none of the Mn–Mn pairs at 3.93 Å, none at 4.75 Å, none at 6.77 Å, none of the Gd–Gd pairs at 3.93 Å and all of the Gd–Mn pairs at 3.38 Å)", "energy_meV_per_magnetic_atom": -0.4}, {"order": "parallel spins", "energy_meV_per_magnetic_atom": 0}]}, "structure": {"cell": {"a": 7.867, "b": 13.531, "c": 4.751}, "sites": [["Gd", "4a", 0.25, 0, 0], ["Mn", "4e", 0.25, 0.25, 0], ["Ge", "8m", 0, 0.137, 0.4802], ["O", "4g", 0, 0.25, 0.685], ["O", "8m", 0, 0.0468, 0.7391], ["O", "16o", 0.1726, 0.1459, 0.2421]], "relaxed_in": "r²SCAN+U (U = 1.7 eV on Mn)", "starting_structure": "a calculated one from the Materials Project"}, "ground_state": {"method": "r²SCAN+U", "program": "dft", "energy_above_hull_meV_per_atom": 0}, "notes_on_the_results": {"notes": ["By their coarse meshes of k-points, the list's energies can be several meV off.", "The magnetic order is undecided, since the lowest states are too close to rank with confidence. One of them has a net moment of 7.0 μB per formula unit, and the values are for another. Mn spins are opposed in all of the Mn–Mn pairs at 3.93 Å and in none at 4.75 Å. Gd spins are opposed in all of the Gd–Gd pairs at 3.93 Å and in none at 4.75 Å. The spins form (110) layers 1.7 Å apart, two up and two down.", "This is the lowest state found from 15 collinear starts. The list's distances and energies, per Gd or Mn atom, are from rougher runs with fewer k-points, on the structure relaxed from parallel spins. With the full k-points, and relaxed only where that promised a gain, this state lies 3.0 meV per Gd or Mn atom below parallel spins. Relaxing this order promised next to no gain, so its structure is the one to which the parallel start relaxed. The order that is lowest in the list has no final run to set against this one, so the pattern of the opposed spins is in doubt. The list leaves out further states, from −2.7 up.", "The electrons with a U may settle in several states, and this is the lowest that a search found in this cell."]}}